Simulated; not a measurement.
{"material": "ScSe on ZnO(10-10)", "family": "contacts to zinc oxide and gallium oxide", "design": {"semiconductor": "ZnO", "face": "(10-10)", "contact": "ScSe"}, "name": "ScSe on ZnO(10-10)", "semiconductor": "ZnO", "semiconductor_face": "(10-10)", "contact": "ScSe", "contact_structure": "relaxed from COD 1537916", "contact_space_group": "Fm-3m", "spin": "none, so any magnetic order is left out", "terminating_element": null, "segregated_element": null, "method": "Periodic cells of alternating semiconductor and contact, each with two interfaces and its own orientation of the contact, which takes the strain. The learned potential PET-MAD chose each cell's endings and arrangement. Our DFT code then relaxed all but the semiconductor's middle in r²SCAN (PAW, 480 eV). A barrier joins r²SCAN's Fermi level to the bulk's HSE06 band edges through the electrostatic potential in that middle, with spin–orbit coupling in the valence edge. It and the interface energy are means of the cell's two interfaces. The interface energy is against the bulk semiconductor and the strained contact, whose strain energy is the learned potential's, at the chemical potentials given, which are in the middle of any range that is left free, and against the pure element for any added atoms. That with no reservoir has each cell at the potentials that favour it least, of those that the two crystals allow. A relaxation has settled once its forces are under 0.12 eV/Å and the next step promises under 0.03 eV, or once they are under 0.35 eV/Å and two steps have gained under 0.03 eV.", "check_against_measurements": {"summary": "This method failed its comparison with measurements on such contacts. Against published electron barriers of 28 contacts on ZnO and β-Ga₂O₃, it was 0.57 eV off (root mean square), and 0.28 eV too low on average. The difference between two contacts was 0.75 eV off, which is worse than the 0.25 eV of predicting none, as it makes barriers vary with the metal far more than measured ones do. Compounds and interface energies are unchecked. That comparison came before the search was made to favour stoichiometric faces, and a rerun of most of its cases was still worse than predicting none. The calculated gaps of ZnO and β-Ga₂O₃ are only 2.50 and 4.19 eV, against a measured 3.35 (as quoted in Allen's thesis, University of Canterbury, 2008) and 4.88 (as quoted by Mock et al., Physical Review B 96, 245205, 2017), so hole barriers are probably too low. So these values are this method's, and aren't known to be a real contact's.", "properties": {}}, "notes": ["every interface is clean and at 0 K; the search lets the outer 3 to 4 Å of each crystal mix, which for a reactive metal can take up most or all of the contact, as that may be only 11 Å thick", "the search is short and can miss the lowest arrangement, and the barriers have no image lowering or band bending", "the k-mesh is shifted to leave out the zone's centre, so states at a band's very edge aren't sampled; a negative barrier means that the Fermi level lies in the band, and its size is rough", "VASP supplied the band edges' small steps from the k-mesh to the true extrema, and the spin–orbit shift", "in choosing the cells, any more or less O than a stoichiometric face has was priced at whichever end of the semiconductor's range of chemical potentials favours it least"], "caution": "Some of these results are doubtful; see the notes after them.", "electron_barrier_eV": -0.39, "hole_barrier_eV": 2.89, "hse06_band_gap_eV": 2.5, "interface_energy_J_per_m2": -2.69, "interface_energy_with_no_reservoir_J_per_m2": -0.68, "values_are": "means over the cells", "cells_without_a_result": 0, "barrier_standard_error_eV": 0.27, "barrier_standard_error_is": "from the 0.27 eV by which such a contact's cells usually scatter", "chemical_potentials_against_the_elements_eV": {"Zn": -1.64, "O": -1.64, "Sc": -1.82, "Se": -1.82}, "cells": [{"contact_face": "(311)", "contact_strains_percent": [-3.1, -5.8], "area_angstrom2": 67.7, "formula": "O66Sc24Se21Zn59", "electron_barrier_eV": -0.39, "hole_barrier_eV": 2.89, "interface_energy_J_per_m2": -2.69, "rough_electron_barriers_at_the_semiconductors_upper_and_lower_faces_from_the_field_in_its_middle_eV": [-0.19, -0.58], "k_mesh": [4, 4, 1], "largest_force_eV_per_angstrom": 0.108, "relaxation_settled": true, "thickest_mixed_layer_angstrom": 2.1, "contact_atoms": 45, "contact_atoms_over_3.6_angstrom_from_the_semiconductors": 23, "structure_from_the_learned_potential": {"lattice_angstrom": [[-6.478, 0.0, 0.0], [-3.239, -10.451, 0.0], [-0.549, 3.111, 35.793]], "species": ["Se", "Se", "Se", "Sc", "Sc", "Se", "Se", "Se", "Sc", "O", "Zn", "Sc", "O", "Sc", "Zn", "Sc", "O", "O", "O", "O", "O", "O", "Zn", "O", "Zn", "Zn", "Zn", "Zn", "Zn", "O", "O", "O", "Zn", "O", "Zn", "O", "O", "O", "O", "Zn", "Zn", "Zn", "Zn", "Zn", "O", "Zn", "O", "Zn", "O", "Zn", "O", "Zn", "O", "Zn", "O", "Zn", "O", "Zn", "O", "Zn", "O", "Zn", "O", "Zn", "O", "Zn", "O", "Zn", "O", "Zn", "O", "Zn", "O", "Zn", "O", "Zn", "O", "Zn", "O", "Zn", "O", "Zn", "O", "Zn", "O", "Zn", "O", "Zn", "O", "Zn", "O", "Zn", "O", "Zn", "O", "Zn", "O", "Zn", "O", "Zn", "O", "Zn", "O", "Zn", "O", "Zn", "O", "Zn", "Zn", "Zn", "Zn", "O", "O", "O", "O", "Zn", "O", "O", "Zn", "Zn", "Zn", "O", "O", "Zn", "O", "Zn", "O", "O", "Zn", "O", "Sc", "Zn", "O", "O", "O", "Sc", "O", "Sc", "Zn", "O", "Sc", "Sc", "Se", "Se", "Se", "Sc", "Se", "Se", "Se", "Sc", "Sc", "Sc", "Se", "Se", "Se", "Sc", "Sc", "Sc", "Se", "Se", "Se", "Sc", "Sc", "Sc", "Se", "Se", "Se", "Sc", "Sc", "Sc"], "cartesian_positions_angstrom": [[-3.158, -1.221, -14.634], [-2.187, -4.572, -14.372], [-7.526, -8.21, -14.424], [-6.464, -5.903, -13.759], [-5.345, -9.549, -13.387], [-4.263, -7.176, -12.802], [-6.302, -0.231, -12.713], [-5.506, -3.724, -12.653], [-3.659, -1.86, -12.103], [-6.352, -10.346, -11.822], [-8.154, -6.876, -11.836], [-1.4, -4.288, -10.886], [-1.971, -2.325, -10.82], [-4.767, -5.452, -10.604], [-1.675, -0.233, -10.396], [-8.056, -10.094, -10.428], [-4.663, -1.766, -10.293], [-8.185, -8.061, -10.272], [-4.935, -7.171, -9.838], [-3.1, -4.654, -9.723], [-6.374, -4.495, -9.586], [-3.363, -10.116, -9.361], [-6.124, -2.511, -9.308], [-6.418, -9.979, -9.207], [-3.206, -2.674, -9.236], [-3.375, -8.074, -9.222], [-6.521, -7.986, -9.182], [-6.468, -5.28, -7.522], [-3.205, -5.343, -7.504], [-6.471, -2.064, -7.503], [-3.228, -7.291, -7.458], [-3.219, -2.075, -7.455], [-0.036, -0.074, -7.386], [-6.531, -7.23, -7.413], [-3.239, -0.082, -7.336], [-4.83, -4.654, -6.666], [-1.61, -4.649, -6.638], [-8.127, -9.88, -6.534], [-4.861, -9.843, -6.511], [-4.883, -7.86, -6.496], [-1.592, -2.688, -6.499], [-8.118, -7.902, -6.459], [-4.85, -2.69, -6.489], [-1.619, -5.22, -4.656], [-8.1, -7.19, -4.665], [-4.857, -5.218, -4.661], [-4.858, -7.188, -4.683], [-8.1, -10.462, -4.614], [-4.859, -1.992, -4.701], [-4.856, -10.46, -4.611], [-1.617, -1.991, -4.703], [-3.239, -7.831, -3.74], [-3.239, -9.811, -3.74], [-6.478, -7.831, -3.74], [-6.478, -9.811, -3.74], [-6.478, -2.605, -3.74], [-6.478, -4.585, -3.74], [-3.239, -2.605, -3.74], [-3.239, -4.585, -3.74], [-6.478, -5.218, -1.87], [-6.478, -7.198, -1.87], [-3.239, -5.218, -1.87], [-3.239, -7.198, -1.87], [-6.478, -10.444, -1.87], [-3.239, -1.973, -1.87], [-3.239, -10.444, -1.87], [-6.478, -1.973, -1.87], [-8.097, -7.831, -0.935], [-8.097, -9.811, -0.935], [-4.858, -7.831, -0.935], [-4.858, -9.811, -0.935], [-4.858, -2.605, -0.935], [-4.858, -4.585, -0.935], [-1.619, -2.605, -0.935], [-1.619, -4.585, -0.935], [-4.858, -5.218, 0.935], [-4.858, -7.198, 0.935], [-1.619, -5.218, 0.935], [-8.097, -7.198, 0.935], [-4.858, -10.444, 0.935], [-1.619, -1.973, 0.935], [-8.097, -10.444, 0.935], [-4.858, -1.973, 0.935], [-6.478, -7.831, 1.87], [-6.478, -9.811, 1.87], [-3.239, -7.831, 1.87], [-3.239, -9.811, 1.87], [-3.239, -2.605, 1.87], [-3.239, -4.585, 1.87], [-6.478, -2.605, 1.87], [-6.478, -4.585, 1.87], [-3.239, -5.218, 3.74], [-3.239, -7.198, 3.74], [-6.478, -5.218, 3.74], [-6.478, -7.198, 3.74], [-3.239, -10.444, 3.74], [-6.478, -1.973, 3.74], [-6.478, -10.444, 3.74], [-3.239, -1.973, 3.74], [-4.858, -7.833, 4.66], [-4.85, -9.815, 4.682], [-8.096, -7.829, 4.657], [-8.104, -9.811, 4.657], [-1.611, -2.616, 4.618], [-1.614, -4.594, 4.716], [-4.868, -2.62, 4.633], [-4.866, -4.598, 4.711], [-4.911, -0.02, 6.473], [-4.885, -5.284, 6.534], [-8.094, -5.273, 6.542], [-1.549, 0.026, 6.527], [-1.573, -1.97, 6.505], [-8.081, -7.226, 6.552], [-4.854, -7.245, 6.57], [-4.913, -2.011, 6.548], [-3.219, -2.69, 7.215], [-6.503, -9.831, 7.343], [-3.261, -4.625, 7.448], [-6.478, -7.863, 7.484], [-6.516, -2.632, 7.48], [-3.224, -7.836, 7.53], [-3.186, -9.838, 7.564], [-6.473, -4.651, 7.651], [-3.236, -0.169, 9.05], [-3.15, -2.08, 9.105], [-3.235, -5.226, 9.304], [-3.106, -7.109, 9.3], [-6.465, -7.304, 9.399], [-9.632, -10.294, 9.463], [-6.55, -1.917, 9.434], [-6.538, -5.355, 9.564], [-4.83, -2.577, 9.932], [-4.962, -9.865, 10.023], [-1.689, -4.397, 10.214], [-4.843, -4.534, 10.394], [-1.757, -2.493, 10.551], [-7.824, -10.085, 10.633], [-6.199, -8.6, 10.859], [-3.228, -7.602, 11.099], [-3.7, -2.404, 11.687], [-4.499, -0.704, 12.423], [-4.615, -4.112, 12.406], [-6.23, -6.406, 12.703], [-6.726, -2.563, 12.852], [-5.314, -10.087, 12.998], [-4.138, -7.786, 13.653], [-2.994, -5.401, 14.354], [-8.426, -9.095, 14.466], [-3.984, -2.105, 14.748], [-7.317, -6.751, 15.194], [-1.666, -3.224, 15.243], [-6.203, -10.247, 15.483], [-0.733, -1.025, 16.309], [-5.095, -7.953, 16.168], [-6.125, -4.563, 16.22], [-9.384, -9.223, 17.076], [-3.922, -5.757, 17.058], [-5.058, -2.322, 17.148], [-2.802, -3.529, 17.893], [-3.957, -0.047, 17.973], [-8.216, -7.012, 17.866], [-1.756, -1.292, 18.853], [-5.982, -8.253, 18.67], [-7.12, -4.795, 18.766], [-4.922, -6.02, 19.678], [-6.009, -2.569, 19.62], [-3.864, -9.51, 19.638], [-3.751, -3.732, 20.476], [-4.93, -0.348, 20.484], [-2.731, -7.297, 20.458]]}, "structure_relaxed_in_r2scan": {"lattice_angstrom": [[-6.478, 0.0, 0.0], [-3.239, -10.451, 0.0], [-0.566, 3.107, 35.766]], "species": ["Se", "Se", "Se", "Sc", "Sc", "Se", "Se", "Se", "Sc", "O", "Zn", "Sc", "O", "Sc", "Zn", "Sc", "O", "O", "O", "O", "O", "O", "Zn", "O", "Zn", "Zn", "Zn", "Zn", "Zn", "O", "O", "O", "Zn", "O", "Zn", "O", "O", "O", "O", "Zn", "Zn", "Zn", "Zn", "Zn", "O", "Zn", "O", "Zn", "O", "Zn", "O", "Zn", "O", "Zn", "O", "Zn", "O", "Zn", "O", "Zn", "O", "Zn", "O", "Zn", "O", "Zn", "O", "Zn", "O", "Zn", "O", "Zn", "O", "Zn", "O", "Zn", "O", "Zn", "O", "Zn", "O", "Zn", "O", "Zn", "O", "Zn", "O", "Zn", "O", "Zn", "O", "Zn", "O", "Zn", "O", "Zn", "O", "Zn", "O", "Zn", "O", "Zn", "O", "Zn", "O", "Zn", "O", "Zn", "Zn", "Zn", "Zn", "O", "O", "O", "O", "Zn", "O", "O", "Zn", "Zn", "Zn", "O", "O", "Zn", "O", "Zn", "O", "O", "Zn", "O", "Sc", "Zn", "O", "O", "O", "Sc", "O", "Sc", "Zn", "O", "Sc", "Sc", "Se", "Se", "Se", "Sc", "Se", "Se", "Se", "Sc", "Sc", "Sc", "Se", "Se", "Se", "Sc", "Sc", "Sc", "Se", "Se", "Se", "Sc", "Sc", "Sc", "Se", "Se", "Se", "Sc", "Sc", "Sc"], "cartesian_positions_angstrom": [[-3.171, -1.252, -14.632], [-2.199, -4.601, -14.419], [-7.553, -8.21, -14.4], [-6.461, -5.902, -13.788], [-5.389, -9.56, -13.419], [-4.272, -7.194, -12.814], [-6.323, -0.255, -12.72], [-5.496, -3.734, -12.68], [-3.681, -1.854, -12.093], [-6.366, -10.335, -11.838], [-8.201, -6.871, -11.845], [-1.403, -4.267, -10.874], [-2.002, -2.326, -10.846], [-4.752, -5.435, -10.629], [-1.676, -0.218, -10.421], [-8.054, -10.074, -10.439], [-4.677, -1.749, -10.282], [-8.177, -8.037, -10.283], [-4.92, -7.136, -9.824], [-3.091, -4.646, -9.678], [-6.365, -4.475, -9.572], [-3.371, -10.098, -9.374], [-6.138, -2.495, -9.302], [-6.41, -9.962, -9.222], [-3.224, -2.652, -9.238], [-3.364, -8.057, -9.229], [-6.514, -7.965, -9.201], [-6.461, -5.258, -7.56], [-3.192, -5.312, -7.577], [-6.461, -2.043, -7.494], [-3.226, -7.271, -7.456], [-3.212, -2.055, -7.448], [-0.04, -0.057, -7.401], [-6.53, -7.213, -7.417], [-3.235, -0.066, -7.354], [-4.819, -4.654, -6.663], [-1.603, -4.649, -6.636], [-8.126, -9.859, -6.538], [-4.861, -9.82, -6.507], [-4.879, -7.833, -6.506], [-1.589, -2.688, -6.504], [-8.115, -7.877, -6.468], [-4.842, -2.687, -6.49], [-1.618, -5.216, -4.682], [-8.1, -7.19, -4.652], [-4.856, -5.213, -4.69], [-4.859, -7.187, -4.668], [-8.1, -10.457, -4.637], [-4.858, -1.987, -4.684], [-4.856, -10.457, -4.629], [-1.616, -1.987, -4.689], [-3.239, -7.831, -3.74], [-3.239, -9.811, -3.74], [-6.478, -7.831, -3.74], [-6.478, -9.811, -3.74], [-6.478, -2.605, -3.74], [-6.478, -4.585, -3.74], [-3.239, -2.605, -3.74], [-3.239, -4.585, -3.74], [-6.478, -5.218, -1.87], [-6.478, -7.198, -1.87], [-3.239, -5.218, -1.87], [-3.239, -7.198, -1.87], [-6.478, -10.444, -1.87], [-3.239, -1.973, -1.87], [-3.239, -10.444, -1.87], [-6.478, -1.973, -1.87], [-8.097, -7.831, -0.935], [-8.097, -9.811, -0.935], [-4.858, -7.831, -0.935], [-4.858, -9.811, -0.935], [-4.858, -2.605, -0.935], [-4.858, -4.585, -0.935], [-1.619, -2.605, -0.935], [-1.619, -4.585, -0.935], [-4.858, -5.218, 0.935], [-4.858, -7.198, 0.935], [-1.619, -5.218, 0.935], [-8.097, -7.198, 0.935], [-4.858, -10.444, 0.935], [-1.619, -1.973, 0.935], [-8.097, -10.444, 0.935], [-4.858, -1.973, 0.935], [-6.478, -7.831, 1.87], [-6.478, -9.811, 1.87], [-3.239, -7.831, 1.87], [-3.239, -9.811, 1.87], [-3.239, -2.605, 1.87], [-3.239, -4.585, 1.87], [-6.478, -2.605, 1.87], [-6.478, -4.585, 1.87], [-3.239, -5.218, 3.74], [-3.239, -7.198, 3.74], [-6.478, -5.218, 3.74], [-6.478, -7.198, 3.74], [-3.239, -10.444, 3.74], [-6.478, -1.973, 3.74], [-6.478, -10.444, 3.74], [-3.239, -1.973, 3.74], [-4.858, -7.83, 4.674], [-4.849, -9.814, 4.684], [-8.096, -7.825, 4.67], [-8.103, -9.808, 4.653], [-1.609, -2.615, 4.631], [-1.613, -4.594, 4.716], [-4.869, -2.621, 4.644], [-4.867, -4.6, 4.711], [-4.91, -0.018, 6.478], [-4.892, -5.275, 6.552], [-8.085, -5.263, 6.561], [-1.549, 0.033, 6.545], [-1.568, -1.965, 6.508], [-8.071, -7.218, 6.553], [-4.848, -7.24, 6.573], [-4.919, -2.009, 6.548], [-3.219, -2.682, 7.23], [-6.505, -9.824, 7.346], [-3.26, -4.619, 7.449], [-6.473, -7.855, 7.507], [-6.519, -2.633, 7.508], [-3.215, -7.827, 7.549], [-3.181, -9.827, 7.566], [-6.472, -4.653, 7.683], [-3.267, -0.157, 9.069], [-3.166, -2.066, 9.104], [-3.238, -5.197, 9.325], [-3.057, -7.084, 9.309], [-6.436, -7.296, 9.404], [-9.632, -10.295, 9.48], [-6.548, -1.913, 9.435], [-6.535, -5.351, 9.628], [-4.832, -2.567, 9.962], [-4.967, -9.865, 10.008], [-1.688, -4.363, 10.21], [-4.833, -4.514, 10.41], [-1.768, -2.465, 10.565], [-7.836, -10.079, 10.625], [-6.176, -8.595, 10.875], [-3.234, -7.606, 11.084], [-3.708, -2.376, 11.684], [-4.516, -0.697, 12.443], [-4.605, -4.101, 12.449], [-6.217, -6.392, 12.695], [-6.728, -2.564, 12.84], [-5.315, -10.076, 12.993], [-4.119, -7.781, 13.672], [-2.967, -5.411, 14.338], [-8.406, -9.086, 14.464], [-3.979, -2.112, 14.736], [-7.266, -6.742, 15.224], [-1.675, -3.245, 15.279], [-6.2, -10.258, 15.471], [-0.724, -1.024, 16.263], [-5.079, -7.977, 16.158], [-6.105, -4.557, 16.191], [-9.396, -9.233, 17.047], [-3.932, -5.781, 17.018], [-5.078, -2.327, 17.147], [-2.802, -3.536, 17.87], [-3.958, -0.057, 17.948], [-8.227, -7.019, 17.85], [-1.731, -1.295, 18.81], [-5.989, -8.259, 18.642], [-7.129, -4.791, 18.777], [-4.944, -6.035, 19.653], [-6.029, -2.578, 19.585], [-3.878, -9.516, 19.619], [-3.808, -3.762, 20.438], [-4.957, -0.371, 20.431], [-2.756, -7.289, 20.453]]}}], "notes_on_the_results": {"notes": ["in cell 1 one or more of the contact's atoms have at least four O neighbours, as in their oxide, which the mixed layer's thickness can miss; the barrier is that of this reacted interface", "in cell 1 the two interfaces together hold much more O than the semiconductor's formula gives, as the search could add and remove atoms; a real contact with less O to draw on could have another barrier", "at electron barriers under 0.37 eV the Fermi level is inside r²SCAN's own conduction band, whose electrons may hold the barrier up", "in its cell the two crystals have mixed, so the interface isn't abrupt: the barrier there is that of the mixed layer found, and not of the contact's own crystal and face, and the interface energy includes the heat of that reaction, as far as this thin cell and short search let it go", "the search could add or remove atoms at the chemical potentials given, as if from a reservoir, and the interface energy includes what that gained; had the two crystals been their only source, with pure elements left over, the same cells would give −0.68 J/m², or less if those elements reacted in turn"]}, "run_times": ["structure search with the learned potential PET-MAD (170 atoms): 770 s on 16 vCPUs (Intel Xeon).", "r²SCAN relaxation in our DFT code (170 atoms): 148 s on 16 vCPUs (Intel Xeon).", "r²SCAN single point in our DFT code (170 atoms): 1,318 s on 16 vCPUs (Intel Xeon)."]}